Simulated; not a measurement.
{"formula": "Ba2SrReO6", "space_group": "R-3", "property": "band gap", "method": {"name": "HSE06, without phonons or spin–orbit coupling", "program": "dft", "known_error": "In our one test on a magnet of a 4d or 5d metal HSE06's gap was about 2 eV wider than the measured one, and in 44 magnetic insulators of 3d metals it missed by 0.7 eV on average."}, "notes": ["The least direct gap is taken within one spin.", "HSE06's band edges were sought on its k-mesh, at points where the ground state's bands lie at or near their edges, and where its own levels pointed to a narrower gap. So a place that symmetry doesn't fix is usually taken from those bands, and is only rough.", "HSE06 with spin–orbit coupling isn't set up here for magnets.", "Spin–orbit coupling, which is left out, may change this gap.", "An atomic sphere holds only a third to three quarters of a 4d or 5d ion's spin.", "Coordinates of k are in the reciprocal axes of the conventional cell.", "The remaining notes are on the crystal's structure and ground state.", "The ground state's two gaps alone don't show whether spin–orbit coupling has inverted the bands.", "The magnetic orders were compared without spin–orbit coupling, which is strong on Re, and can change which is lowest.", "r²SCAN can choose the wrong magnetic order, or give one to a crystal that really has none."], "caution": "Some of these results are doubtful; see the notes after them.", "values": {"band_gap_eV": 1.3, "gap_type": "indirect", "valence_top_at": "zone-boundary point k = (0.5, 0, 0.5)", "conduction_bottom_at": "near k = (0.07, 0.18, 0.27)", "least_direct_gap_eV": 1.41, "least_direct_gap_at": "near k = (0.2, 0.18, 0.1)", "band_gap_with_spin_orbit_eV": null, "sizes_of_the_largest_moments_within_atomic_spheres_μB": {"Re": 0.45}}, "structure": {"cell": {"a": 6.116, "c": 14.533}, "sites": [["Ba", "6c", 0, 0, 0.2523], ["Sr", "3a", 0, 0, 0], ["Re", "3b", 0, 0, 0.5], ["O", "18f", 0.0415, 0.4635, 0.2414]], "relaxed_in": "r²SCAN", "starting_structure": "a calculated one from the Open Quantum Materials Database"}, "ground_state": {"method": "r²SCAN", "program": "dft", "energy_above_hull_meV_per_atom": 0, "band_gap_eV": 0.15, "band_gap_with_spin_orbit_eV": 0.06, "magnetic_order": "ferromagnetic"}, "notes_on_the_results": {"notes": ["Both edges belong to the majority spin.", "HSE06 can hold up moments and open a false gap in a compound of a 4d or 5d metal that is really a metal, as many ruthenates and molybdates are."]}, "run_times": {"this_property": ["HSE06 single point with band energies, 3 runs (10 atoms, 50 k-points, spin-polarised): from 40 s (bands at 6 k-points) to 54 s (bands at 19 k-points) on 16 vCPUs (Intel Xeon), summing to 2.5 min."]}}